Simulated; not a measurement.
{"formula": "Hf3Ni2CuAl3", "space_group": "P-62m", "property": "optical response and colour of a metal", "method": {"name": "r²SCAN", "program": "dft", "known_error": "In our tests on 21 metals, its reflectance near 633 nm missed the measured one by 4 percentage points in the median, but by 19 to 28 in copper, TiN and AuAl₂, and in an earlier test by 38 in VN."}, "notes": ["The spectrum is that of independent particles, without local fields or spin–orbit coupling. The free electrons' damping isn't calculated, but taken as 0.1 eV. The transitions between bands are smeared by 0.1 eV, and their lifetimes, which would smooth peaks and dips, are left out.", "A reflectance is a flat surface's at normal incidence, and the colour is that of its mirror reflection in daylight. They and ε are means over polarisations. The film is free-standing and has that mean ε, and the sunlight is AM1.5G. The sphere is far smaller than the wavelength, and a value for a range is a mean over photon energy.", "The lowest plasmon is taken as the first energy at which ε₁ rises through zero with an ε₂ under 2, or under 5 if that zero is sharp. The strongest peak of energy loss can lie far higher. Over 8 eV ε₁ often grazes zero, so the plasmon can be many eV wide, and another zero could have counted. Its energy hasn't been tested against measurement."], "caution": "Some of these results are doubtful; see the notes after them.", "values": {"unscreened_plasma_energy_of_free_electrons_eV": 3.12, "least_unscreened_plasma_energy_over_polarisations_eV": 1.48, "polarisation_of_plasmon_and_onset": "along c", "lowest_plasmon_eV": 16.55, "interband_onset_eV": null, "reflectance_percent": {"450 nm": 60, "550 nm": 58, "633 nm": 57, "650 nm": 57}, "permittivity_at_633_nm": {"ε1": 4.7, "ε2": 29}, "interband_ε2": {"0.5 eV": 20, "0.75 eV": 46, "1 eV": 35, "1.25 eV": 39, "1.5 eV": 31, "2 eV": 29, "3 eV": 16, "5 eV": 8.1}, "colour_CIELAB": {"L*": 81, "a*": 0, "b*": -1, "C*": 1}, "sunlight_absorbed_by_an_opaque_piece_percent": 41, "daylight_through_a_10_nm_film_percent": 16, "width_of_hyperbolic_range_eV": 0.26, "absorption_of_a_small_sphere_in_water_um2_per_um3": {"400 to 700 nm": 12, "700 to 1350 nm": 4.1}, "mean_interband_ε2_from_800_to_2500_nm": 36}, "structure": {"cell": {"a": 6.758, "c": 3.564}, "sites": [["Hf", "3f", 0.4126, 0, 0], ["Ni", "2d", "1/3", "2/3", 0.5], ["Cu", "1a", 0, 0, 0], ["Al", "3g", 0.7492, 0, 0.5]], "relaxed_in": "r²SCAN", "starting_structure": "a calculated one from the Open Quantum Materials Database"}, "ground_state": {"method": "r²SCAN", "program": "dft", "energy_above_hull_meV_per_atom": 34, "magnetic_order": "none"}, "notes_on_the_results": {"notes": ["The free electrons' plasma energy is 3.12 eV (1.5 across c and 5.0 along c). The plasmon is given for light polarised along c, where the crystal conducts best. That polarisation's ε₁ first rises through zero at 1.27 eV, but with an ε₂ of 22 that is too damped to count as a plasmon. The lowest zero that is sharp, or has little loss, is the plasmon at 16.55 eV.", "Up to 8 eV, the mean ε₂ of the transitions between bands has a local peak of 46 at 0.8 eV. For light polarised along c, the ε₂ of the transitions between bands is already over 1 at 0.3 eV, the lowest energy that is looked at, so no onset is given. A clear window, in which it stays under 1 just above the plasmon, is looked for only where the plasmon lies under 5 eV.", "At 633 nm, depending on the polarisation, it reflects 58% across c and 55% along c, a contrast of 3 points.", "The absorption of a small sphere of it in water has no strong, clear peak between 0.5 and 5 eV, but rises to 59 μm² per μm³ by 5 eV. The sphere's plasmon needs ε₁ near −3.5 and a small ε₂.", "From 0.3 eV, the lowest energy that is looked at, to 0.56 eV the crystal is hyperbolic: ε₁ is negative for one polarisation and positive for another, and in both larger in size than ε₂. The loss matters least at 0.39 eV, where ε is 38 + 20i across c and −123 + 66i along c. Its upper end is set by the negative ε₁, and just beyond it ε is −38 + 39i along c.", "Its free electrons move almost only along one direction. Such a metal often opens a gap by a Peierls distortion, which needs a larger cell or less symmetry than the relaxation allows."]}, "run_times": {"this_property": ["r²SCAN single point with independent-particle optics (9 atoms, 588 k-points, 140 bands, k·p interpolation between the k-points): 2.1 min on 4 vCPUs (Intel Xeon)."]}}